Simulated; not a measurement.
{"material": "amorphous SiO₂/largely crystalline HfO₂ with an oxide layer of 75% Dy and 25% Gd", "family": "dipole layers between amorphous silica and largely crystalline hafnia", "design": {"dopant": "Gd", "codopant": "Dy", "share": 75}, "added_cations_1e14_per_cm2": {"Dy": 5.44, "Gd": 1.81}, "method": "Learned potentials made this structure. NEP89 quenched the two films, and PET-MAD relaxed them, and then, with every mass set to 25 u, melted the middle of the stack at 5000 K, held it at 3200 K for 4.5 ps, cooled it to 1400 K in 9 ps and then to 100 K, and relaxed it. r²SCAN in VASP at 420 eV (PAW, Γ point, dipole correction) then relaxed it for up to 12 steps, towards 0.12 eV/Å. Atoms tagged 0 stayed where the potentials put them, and those tagged 2 moved as one body. A threshold shift is the vacuum step of a blank, which is the same stack with a layer of HfO₂, less this stack's. The learned potential is poor for open 4f shells, so it melted Y in place of Dy, and only the DFT relaxation tells the two apart. There Dy is trivalent, with its 4f electrons held in the core, so their levels are left out of the gap. The learned potential is poor for open 4f shells, so it melted Y in place of Gd, and only the DFT relaxation tells the two apart. There Gd is trivalent, with its 4f electrons held in the core, so their levels are left out of the gap. Our DFT code has no PAW file of Eu, Gd or Yb with 4f in the core, so VASP calculated these cells. The undoped ones are our DFT code's.", "check_against_measurements": "This method missed its check: for six elements, differences between mean shifts were 0.32 V off, where 0.25 was allowed and predicting no change gives 0.44. That supports a large change's direction, and not its size. The other quantities are unchecked. Measured with Dy alone, in other stacks: about −0.25 V from a 1 nm cap, of which an unknown share reached the interface (Van Elshocht et al., Journal of Vacuum Science and Technology B 27, 209, 2009). Measured with Gd alone, in other stacks: about −0.35 V from a cap of unknown dose, though +0.11 V without the gate's silicon overlayer (Caraveo-Frescas et al., Applied Physics Letters, 2012).", "limits": "There is no silicon channel, gate metal or fixed charge, and the layer was put at the interface by hand. The potentials have no explicit long-range electrostatics. PET-MAD's energies favour large dipoles more than r²SCAN's do, so it probably exaggerates differences between layers. The slab's free faces can set its gap. The melt's height is fixed by an assumed volume for each oxide, which the added thickness mostly repeats.", "note": "This is one small glass. Its step scatters from glass to glass by 0.6 to 1.2 V, depending on the layer, so only the mean of many is a prediction. A state's shares are of its weight inside VASP's PAW spheres, and another division would give other shares.", "caution": "Some of these results are doubtful; see the notes after them.", "zero_of_the_shifts": "The blank only adds HfO₂ to HfO₂, which should shift nothing, yet its vacuum step lies 0.26 ± 0.05 V from that of the stack with no layer, for an unknown cause. So the zero of these shifts is unsure by about that much, and those from the blank were mostly more negative than the measured ones.", "threshold_shift_of_all_cells_V": {"mean": -0.451, "standard_error": 0.075, "cells": 128, "mean_from_the_stack_with_no_layer": -0.186}, "r2SCAN": {"vacuum_step_hafnia_less_silica_eV": -0.787, "slab_gap_eV": 4.499, "highest_filled_state_shares": {"O": 0.89, "Si": 0.0, "Hf": 0.02, "Dy": 0.08, "Gd": 0.01}, "lowest_empty_state_shares": {"O": 0.15, "Si": 0.0, "Hf": 0.8, "Dy": 0.04, "Gd": 0.01}, "threshold_shift_V": -0.763, "largest_force_left_eV_per_angstrom": 0.651, "dopants": {"Dy": {"effective_coordination_number": 5.63, "oxygen_bond_angstrom": 2.282, "share_of_its_oxygens_on_Si": 0.33, "share_of_its_oxygens_on_Hf": 0.7}, "Gd": {"effective_coordination_number": 5.12, "oxygen_bond_angstrom": 2.309, "share_of_its_oxygens_on_Si": 0.08, "share_of_its_oxygens_on_Hf": 0.83}}, "Si_O_Si_bridges": 44, "oxygens_on_one_Si": 9, "O_O_bonds": 0}, "structure_from_the_learned_potentials": {"cell_angstrom": [10.5, 10.5, 29.0], "elements": "O O Si O O O O O O O Si O O O Si Si O O Si Si O O Si Si O O Si O Si Si O Si Si Si Si Si O Si Si O Si O Si O O O O O Si O O O O O O Si O O O O O O O Si O O Si O O O O O Hf O O Hf O O O O O Hf Hf Hf O Hf O O O O Hf O O O Hf O O Hf Hf O O O O O O O Hf O O O Hf Hf Hf O O O O O O O O Hf O O O Hf Hf Hf O Hf O Hf O O Hf O O O O Hf Hf Hf O O Dy Gd O O O O Dy O O O Gd Dy Dy Dy O O Dy O O O", "tags": "01011101001011010000100101111100011100000000010100001111011111011111100021121221221111222221221111221121121221112112212122112112122221121122122111111111111111111111", "positions_angstrom": [[8.918, 8.432, 8.379], [4.014, 9.648, 12.5], [9.775, 1.052, 7.145], [9.277, 9.042, 11.036], [0.132, 7.137, 10.113], [3.991, 1.35, 13.858], [4.837, 8.443, 7.977], [8.782, 0.069, 13.148], [6.283, 1.078, 8.592], [0.777, 1.049, 6.558], [5.165, 5.942, 14.193], [5.702, 6.305, 5.548], [0.73, 9.633, 9.525], [4.929, 6.722, 10.022], [7.134, 6.383, 6.42], [2.912, 9.537, 11.3], [3.78, 4.45, 5.293], [2.109, 9.531, 5.433], [1.842, 8.138, 6.274], [5.511, 2.351, 7.947], [8.193, 8.488, 14.688], [2.535, 3.349, 7.247], [4.111, 5.93, 5.944], [7.926, 4.02, 10.392], [6.579, 3.515, 7.724], [7.61, 0.269, 10.709], [0.682, 0.77, 9.907], [4.258, 4.709, 11.556], [8.943, 0.042, 11.551], [9.984, 8.572, 9.642], [4.159, 5.885, 7.568], [8.142, 3.76, 7.446], [2.794, 3.078, 8.816], [7.816, 10.057, 14.377], [2.674, 4.473, 11.297], [0.932, 7.111, 11.534], [8.94, 2.442, 6.846], [2.239, 0.499, 6.131], [9.228, 8.556, 6.788], [8.087, 7.658, 6.019], [5.133, 6.892, 8.411], [8.111, 5.044, 6.421], [3.501, 2.99, 5.982], [4.367, 2.756, 9.016], [4.866, 2.257, 6.472], [1.866, 0.263, 11.461], [2.849, 6.98, 5.625], [6.919, 5.268, 10.68], [3.508, 9.333, 8.306], [3.264, 0.193, 7.412], [6.653, 6.576, 7.963], [2.259, 8.384, 7.843], [5.328, 1.063, 11.459], [1.683, 5.667, 11.836], [2.054, 3.224, 12.104], [4.968, 0.417, 12.94], [0.204, 7.961, 6.331], [2.44, 4.375, 9.704], [6.926, 2.774, 10.473], [5.835, 6.32, 12.699], [1.779, 9.102, 14.458], [0.491, 10.071, 17.848], [8.663, 4.085, 8.957], [6.446, 1.264, 10.282], [3.624, 9.667, 9.859], [9.011, 3.98, 11.566], [5.47, 5.741, 11.202], [1.802, 1.87, 9.381], [8.194, 0.324, 15.755], [9.102, 10.183, 6.536], [2.8, 1.732, 5.2], [9.939, 0.973, 8.765], [10.349, 8.165, 23.373], [5.079, 0.23, 20.1], [5.094, 4.325, 14.609], [6.848, 2.918, 23.376], [1.423, 2.828, 19.67], [1.601, 4.211, 23.748], [3.348, 1.442, 21.986], [5.114, 8.246, 19.884], [10.347, 9.417, 21.79], [3.348, 2.916, 23.374], [4.97, 1.506, 18.351], [0.022, 9.268, 19.683], [0.176, 4.99, 17.966], [0.113, 3.44, 12.641], [8.599, 1.772, 23.8], [3.348, 6.693, 21.988], [6.85, 6.692, 21.988], [8.597, 9.461, 23.748], [8.599, 5.58, 22.275], [7.076, 8.152, 18.129], [10.349, 6.695, 21.984], [1.597, 1.77, 23.798], [1.589, 1.375, 18.203], [3.821, 6.72, 14.464], [3.225, 5.429, 18.2], [10.201, 3.977, 19.569], [3.349, 8.166, 23.375], [5.098, 1.77, 23.799], [1.636, 0.17, 20.084], [10.233, 4.925, 13.849], [10.348, 1.444, 21.987], [2.104, 1.132, 16.036], [8.305, 2.909, 19.024], [5.099, 7.02, 23.8], [6.67, 4.322, 16.074], [6.848, 9.416, 21.791], [10.348, 4.167, 21.793], [5.594, 2.662, 16.707], [6.775, 9.512, 19.581], [8.397, 1.614, 17.289], [6.85, 8.165, 23.375], [1.711, 8.062, 19.922], [10.125, 1.151, 11.211], [5.094, 4.211, 23.748], [8.595, 4.212, 23.75], [6.554, 5.092, 17.871], [6.849, 1.443, 21.988], [3.229, 2.687, 17.937], [8.601, 7.02, 23.8], [5.098, 0.33, 22.275], [8.243, 3.127, 16.013], [10.33, 2.22, 17.539], [3.348, 4.166, 21.79], [3.22, 4.045, 19.608], [6.857, 4.206, 19.71], [1.597, 0.331, 22.272], [5.123, 5.411, 20.143], [5.098, 5.581, 22.275], [5.098, 9.46, 23.748], [8.597, 0.331, 22.275], [6.848, 4.165, 21.792], [10.01, 7.602, 18.753], [3.376, 9.25, 19.682], [1.596, 9.461, 23.746], [8.866, 5.834, 15.82], [8.59, 5.217, 20.18], [3.349, 9.415, 21.79], [10.349, 2.916, 23.376], [1.5, 6.622, 18.422], [1.598, 5.581, 22.275], [1.597, 7.02, 23.8], [8.67, 10.184, 20.04], [5.101, 6.774, 18.349], [2.146, 9.323, 16.501], [5.155, 2.943, 19.674], [6.805, 0.581, 18.188], [2.214, 8.095, 11.489], [3.252, 8.002, 17.943], [1.676, 6.625, 14.495], [1.518, 5.317, 20.154], [0.999, 7.299, 16.499], [3.421, 0.115, 18.106], [8.866, 7.675, 16.914], [8.572, 6.506, 13.758], [3.496, 2.944, 15.58], [1.762, 0.616, 13.767], [6.286, 10.384, 13.79], [0.182, 2.203, 14.092], [10.408, 4.027, 15.921], [1.987, 4.47, 15.368], [6.475, 6.225, 15.135], [0.032, 7.297, 12.857]]}, "structure_after_r2SCAN": {"cell_angstrom": [10.5, 10.5, 29.0], "elements": "O O Si O O O O O O O Si O O O Si Si O O Si Si O O Si Si O O Si O Si Si O Si Si Si Si Si O Si Si O Si O Si O O O O O Si O O O O O O Si O O O O O O O Si O O Si O O O O O Hf O O Hf O O O O O Hf Hf Hf O Hf O O O O Hf O O O Hf O O Hf Hf O O O O O O O Hf O O O Hf Hf Hf O O O O O O O O Hf O O O Hf Hf Hf O Hf O Hf O O Hf O O O O Hf Hf Hf O O Dy Gd O O O O Dy O O O Gd Dy Dy Dy O O Dy O O O", "tags": "01011101001011010000100101111100011100000000010100001111011111011111100021121221221111222221221111221121121221112112212122112112122221121122122111111111111111111111", "positions_angstrom": [[8.918, 8.432, 8.379], [4.027, 9.656, 12.444], [9.775, 1.052, 7.145], [9.237, 8.98, 10.972], [0.173, 7.12, 9.949], [3.893, 1.43, 13.711], [4.837, 8.443, 7.977], [8.726, -0.026, 13.107], [6.283, 1.078, 8.592], [0.777, 1.049, 6.558], [4.978, 6.175, 14.124], [5.702, 6.305, 5.548], [0.724, 9.619, 9.463], [4.917, 6.805, 10.025], [7.134, 6.383, 6.42], [2.942, 9.532, 11.257], [3.78, 4.45, 5.293], [2.109, 9.531, 5.433], [1.842, 8.138, 6.274], [5.511, 2.351, 7.947], [7.986, 8.336, 14.47], [2.535, 3.349, 7.247], [4.111, 5.93, 5.944], [7.892, 4.088, 10.371], [6.579, 3.515, 7.724], [7.595, 0.224, 10.68], [0.706, 0.744, 9.898], [4.253, 4.843, 11.597], [8.928, -0.018, 11.524], [9.992, 8.567, 9.592], [4.159, 5.885, 7.568], [8.142, 3.76, 7.446], [2.794, 3.078, 8.816], [7.725, 9.962, 14.314], [2.72, 4.491, 11.282], [0.976, 7.141, 11.36], [8.94, 2.442, 6.846], [2.239, 0.499, 6.131], [9.228, 8.556, 6.788], [8.087, 7.658, 6.019], [5.133, 6.892, 8.411], [8.111, 5.044, 6.421], [3.501, 2.99, 5.982], [4.367, 2.756, 9.016], [4.866, 2.257, 6.472], [1.896, 0.274, 11.281], [2.849, 6.98, 5.625], [6.825, 5.284, 10.627], [3.508, 9.333, 8.306], [3.264, 0.193, 7.412], [6.653, 6.576, 7.963], [2.259, 8.384, 7.843], [5.325, 1.11, 11.428], [1.561, 5.613, 11.709], [2.103, 3.242, 12.103], [4.918, 0.454, 12.9], [0.204, 7.961, 6.331], [2.496, 4.393, 9.692], [7.053, 2.745, 10.539], [5.929, 6.488, 12.701], [1.492, 9.522, 14.059], [-0.084, 10.637, 17.458], [8.663, 4.085, 8.957], [6.468, 1.262, 10.284], [3.68, 9.692, 9.834], [8.98, 4.354, 11.526], [5.455, 5.868, 11.234], [1.769, 1.913, 9.359], [8.19, 0.165, 15.686], [9.102, 10.183, 6.536], [2.8, 1.732, 5.2], [9.939, 0.973, 8.765], [10.096, 8.429, 22.85], [4.796, 0.422, 19.632], [5.077, 4.515, 14.282], [6.596, 3.181, 22.853], [1.3, 3.151, 19.353], [1.349, 4.474, 23.224], [3.096, 1.706, 21.463], [4.82, 8.454, 19.298], [10.094, 9.68, 21.267], [3.096, 3.18, 22.851], [4.73, 1.712, 17.938], [-0.285, 9.557, 19.194], [-0.336, 5.368, 17.473], [0.15, 3.891, 12.482], [8.346, 2.035, 23.277], [3.096, 6.957, 21.465], [6.597, 6.956, 21.464], [8.344, 9.724, 23.225], [8.346, 5.844, 21.752], [6.847, 8.3, 17.771], [10.097, 6.958, 21.461], [1.345, 2.033, 23.275], [1.401, 1.714, 17.905], [3.545, 6.775, 13.922], [2.933, 5.682, 17.676], [9.959, 4.162, 19.079], [3.096, 8.43, 22.852], [4.846, 2.034, 23.276], [1.376, 0.421, 19.597], [10.202, 5.279, 13.719], [10.095, 1.707, 21.464], [1.713, 1.508, 15.689], [8.094, 2.983, 18.832], [4.847, 7.284, 23.277], [6.57, 4.321, 15.745], [6.595, 9.679, 21.268], [10.095, 4.431, 21.27], [5.287, 2.876, 16.36], [6.481, 9.703, 19.113], [8.45, 1.412, 17.246], [6.597, 8.429, 22.852], [1.414, 8.366, 19.41], [10.141, 1.056, 11.211], [4.842, 4.474, 23.225], [8.342, 4.476, 23.227], [6.67, 5.314, 17.474], [6.596, 1.707, 21.465], [3.016, 2.947, 17.558], [8.348, 7.283, 23.277], [4.846, 0.593, 21.752], [8.02, 2.919, 15.997], [10.18, 2.719, 17.499], [3.096, 4.43, 21.267], [3.055, 4.35, 19.134], [6.67, 4.352, 19.249], [1.345, 0.594, 21.749], [4.872, 5.627, 19.585], [4.846, 5.844, 21.752], [4.845, 9.724, 23.225], [8.344, 0.595, 21.752], [6.596, 4.429, 21.269], [9.729, 7.912, 18.294], [3.127, 9.464, 19.163], [1.344, 9.724, 23.223], [8.172, 5.464, 15.065], [8.369, 5.448, 19.682], [3.096, 9.678, 21.268], [10.096, 3.18, 22.853], [1.217, 6.892, 17.989], [1.345, 5.844, 21.752], [1.345, 7.284, 23.277], [8.394, 10.515, 19.483], [4.856, 6.974, 17.691], [1.64, 9.638, 16.092], [4.947, 3.151, 19.239], [6.524, 0.764, 17.76], [2.294, 8.051, 11.333], [2.912, 8.247, 17.426], [1.474, 6.671, 14.296], [1.258, 5.609, 19.632], [0.644, 7.51, 16.086], [3.138, 0.366, 17.642], [8.361, 7.14, 16.733], [8.49, 6.612, 13.21], [3.322, 3.138, 15.243], [1.534, 1.001, 13.418], [6.213, 10.416, 13.769], [-0.138, 2.544, 13.763], [10.075, 4.009, 15.6], [1.739, 4.572, 15.053], [5.727, 6.583, 15.486], [0.025, 7.421, 12.611]]}, "notes_on_the_results": {"known_limit": "Where our DFT code holds a lanthanide's 4f shell in the core, it uses pslibrary's PAW files with an added f projector. That projector was set by agreement with VASP, so a repeat in VASP isn't wholly independent. "}, "run_times": ["melt and quench of 2 cells with the learned potential PET-MAD, 64 runs (164 atoms): 3,601 to 6,739 s each on 4 vCPUs (AMD EPYC).", "r²SCAN relaxation in VASP, 128 runs (164 atoms): 1,107 to 6,938 s each on 16 vCPUs (AMD EPYC, Intel Xeon).", "HSE06 single point in VASP, 4 runs (164 atoms): 1,391 to 2,169 s each on 16 vCPUs (AMD EPYC, Intel Xeon)."]}